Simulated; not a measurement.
{"property": "binding energies and charge levels of a defect pair", "host": "bulk 2H-WSe₂", "formula": "WSe2", "space_group": "P6_3/mmc", "defect": "O on a site of Se next to O on a site of Se", "symbol": "O_Se–O_Se", "method": "The defects' values and the gaps are calculated by DFT, and not measured. The main ones are the hybrid HSE06's, with r²SCAN's beside them where those were obtained. The program is the DFT code, a plane-wave PAW code, at 420 eV, with one mean-value k-point in each supercell. In every functional the cell is held at the measured lattice, and the host's sites and the distances between them are r²SCAN's. At each charge r²SCAN relaxed many starts in the small cell (sites, bonds made or broken, spins and random moves), and the best of those in the main cell. HSE06 then relaxed the best few at the charges that might be stable, with further starts where a carrier might settle on one atom. Charged cells have Kumagai and Oba's correction (Phys. Rev. B 89, 195205), by our own code, with the static permittivity. Band edges are the perfect crystal's in the same functional, a hybrid's from a coarse mesh plus r²SCAN's change to a fine one, and they aren't shifted to the measured gap. As a check of the size, r²SCAN's lowest structures were relaxed again in the large cell. There is no spin–orbit coupling, dispersion term or vibrational energy. Each run's spin is collinear and fixed. Open shells with no net spin were tried only on dangling bonds in a covalent crystal, or where some moments had turned over by themselves. Holes on separate anions were mostly tried only with parallel spins, so their net spin is undecided.", "known_error": "Against 60 measured levels of pairs, most of them in Si and none a deep one in an oxide, this method's HSE06 missed by 0.09 eV on average and by at most 0.42, so close levels or spins may be in the wrong order, and 14 of the 60 came out metastable or at or beyond a band's edge. Against 18 measured binding energies HSE06 missed by 0.21 eV on average and by at most 0.74, nearly always binding too strongly. Other functionals' values weren't checked against measurements. Levels in wide-gap oxides and nitrides are probably less sure, since they move with the share of exact exchange. The large cell moved about 95% of r²SCAN's levels and bindings by 0.09 eV or less, though it tends to move a layered host's further. Searching 61 defects again, with three times the random moves, found a lower state in HSE06 for 5 of them, by 0.2 to 0.5 eV, and at 7 of 183 stable charges.", "definitions": "The two parts are nearest neighbours of their kinds of site, and an interstitial lies beside its partner or on an atom beside it. A binding energy is the separate parts' energy less the pair's, so it's positive where they attract. At a fixed charge the parts share it in the cheapest way that their counted states allow, which may leave a hole (h⁺) or an electron (e⁻) to the crystal. At a given Fermi level each has its own stable charge, and electrons come and go at that level. A neutral defect is the lowest of its neutral state and its charged ones with their carriers given to the crystal, at the band's edge or self-trapped. Each charge has the lowest sites, shape and spin that were found for it, so a level may join states on unlike sites. Levels are thermodynamic. Stable charges, structures and unlabelled values are HSE06's. A level at or just beyond an edge is of a localised state, and may lie inside the real gap, above all where HSE06's is too narrow. Another functional's values are for the same charges, from its own valence band, and may lie outside its own gap. They're left out where no such state was obtained in it, or its lowest isn't counted. A state isn't counted if a carrier has over 30% of its weight spread on the far half of the atoms, so shallow, hydrogen-like levels are missing, and such a donor or acceptor shows as charged across the gap. Nor is one in which the host breaks down at an extreme charge, by joining its anions with more holes than the parts bring or by further atoms leaving their sites, though most that have a milder charge's shape do count, as do most pairs with v_O at +2. Such states weren't searched in full. A state's energy is its cell's less the perfect cell's, with its electrons exchanged at the valence band's top and no reservoir for its atoms. Its nearest atoms are in Å from its middle. An atom's moment is the spin in its share of the cell, which can be a neighbour's dangling bond's. A small v is a vacancy.", "notes_with_values_in_HSE06_unless_they_name_another_method": [], "band_gap_eV": {"HSE06": 1.45, "r2SCAN": 1.1}, "binding_energies": {"at_fixed_charge": [{"reaction": "O_Se(0) + O_Se(0) → O_Se–O_Se(0)", "binding_eV": {"HSE06": 0.33, "r2SCAN": 0.3, "r2SCAN_in_the_large_cell": 0.31}}], "by_fermi_level_in_HSE06": [{"fermi_level": "the valence band's top", "reaction": "O_Se(0) + O_Se(0) → O_Se–O_Se(0)", "binding_eV": {"HSE06": 0.33}}, {"fermi_level": "mid-gap", "reaction": "O_Se(0) + O_Se(0) → O_Se–O_Se(0)", "binding_eV": {"HSE06": 0.33}}, {"fermi_level": "the conduction band's bottom", "reaction": "O_Se(0) + O_Se(0) → O_Se–O_Se(0)", "binding_eV": {"HSE06": 0.33}}], "between_neutral_defects_in_HSE06": {"binding_eV": {"HSE06": 0.33}, "with_their_carriers_in_the_crystal": []}}, "stable_charges_in_HSE06": [0], "charge_transition_levels": [], "parts_alone": {"O_Se": {"stable_charges_in_HSE06": [0], "charge_transition_levels": []}}, "states": [{"method": "HSE06", "charge": 0, "stable_for_fermi_levels_eV": [0.0, 1.45], "net_spin_μB": 0, "structure": "One O lies 0.51 Å from a 3-fold site of Se, with 3 W at 2.06 Å and 1 O at 2.32 Å. One O lies 0.51 Å from a 3-fold site of Se, with 3 W at 2.05 to 2.06 Å and 1 O at 2.32 Å. Those two atoms are 2.32 Å apart.", "energy_eV": {"HSE06": 9808.543}, "of_which_Kumagai_Oba_correction_eV": 0, "nearest_atoms": ["O 0.00 0.00 1.16", "O 0.00 0.00 -1.16", "W -1.47 -0.85 0.00", "W 1.47 -0.85 0.00", "W 0.00 1.70 0.00", "Se 1.58 2.78 1.65", "Se 3.20 -0.02 -1.65", "Se 3.20 -0.02 1.65", "Se 1.58 2.78 -1.65", "Se -1.61 -2.76 -1.65", "Se -3.20 -0.02 1.65", "Se -3.20 -0.02 -1.65", "Se -1.61 -2.76 1.65", "Se 1.62 -2.77 -1.65", "Se -1.59 2.78 1.65", "Se 1.62 -2.77 1.65", "Se -1.59 2.78 -1.65"], "next_state_found": {"method": "HSE06", "higher_by_eV": {"HSE06": 0.32}, "net_spin_μB": 0, "structure": "One O lies 0.68 Å from a 3-fold site of Se, with 3 W at 2.06 Å. One O lies 0.68 Å from a 3-fold site of Se, with 3 W at 2.06 Å. Those two atoms are 4.90 Å apart."}}], "search": {"charges_tried": [-2, -1, 0, 1, 2], "r2SCAN_relaxations_in_the_small_cell": 188, "r2SCAN_relaxations_in_the_main_cell": 7, "HSE06_relaxations": 2}, "host_crystal": {"lattice": "measured (Schutte et al., Journal of Solid State Chemistry, 1987, doi:10.1016/0022-4596(87)90057-0), with the atoms relaxed in r²SCAN", "primitive_cell_Å": ["3.2820 0.0000 0.0000", "-1.6410 2.8423 0.0000", "0.0000 0.0000 12.9600"], "atoms_Å": ["W 0.0000 1.8949 3.2400", "W 1.6410 0.9474 9.7200", "Se 0.0000 1.8949 8.0526", "Se 1.6410 0.9474 4.9074", "Se 1.6410 0.9474 1.5726", "Se 0.0000 1.8949 11.3874"], "static_permittivity_in_r2SCAN_xx_yy_zz": [14.7, 14.7, 6.8], "supercells": {"small": {"atoms": 72, "nearest_image_Å": 11.4}, "main": {"atoms": 120, "nearest_image_Å": 13.1, "matrix": [[0, -4, 0], [1, 0, 1], [-5, -3, 0]], "k_point": [0.23, 0.27, 0.25]}, "large": {"atoms": 240, "nearest_image_Å": 18.3}}}, "run_times": ["search of many r²SCAN relaxations, four at a time, in the small cell, 6 runs (72 atoms): 1,030 to 1,991 s each on 16 vCPUs (AMD EPYC).", "r²SCAN relaxation, in the main cell, 14 runs: 88 to 232 s each on 8 vCPUs (AMD EPYC).", "HSE06 band edges, in the primitive cell (6 atoms): 15 s on 32 vCPUs (AMD EPYC).", "r²SCAN band edges, in the primitive cell, 2 runs (6 atoms): 6 to 10 s each on 32 vCPUs (AMD EPYC).", "HSE06 relaxation, in the main cell, 3 runs: 8 to 9 s each on one H100.", "r²SCAN relaxation, in the large cell, 2 runs: 6 to 8 s each on one H100."]}